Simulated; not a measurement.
{"film": "Mo5Si3", "face": "Mo₅Si₃(110)", "precursor": "MoO2Br2", "co_reactants": ["SiH4", "H2"], "about": "A calculated cycle of thermal atomic layer deposition (ALD), in growth on one face of the film itself, so it says nothing of nucleation on another material. Its values are calculated, and use a measurement only where they say so. The precursor and the process may never have been tried, and volatility wasn't calculated. * marks an adsorbed species, (g) a gas and (s) a solid. Formulas show which atoms are joined, and no multiple bonds.", "caveat": "In rev-vdW-DF2's tests of this slab with Cl, CO and an adatom, a finer k-mesh than the energies' moved an energy of adsorption by up to 0.01 eV (0.7%), a wider cell (where the site was the same) by 0.010 eV (0.5%), and more held layers by 0.11 eV (5.8%), where the percentages are of those energies' mean size.", "series": ["Thermal ALD on Mo₅Si₃(110) with SiH4 and then H2, in which the metal's precursor changes", "Thermal ALD on Mo₅Si₃(110) from MoO2Br2, in which the co-reactant changes", "Thermal ALD from MoO2Br2 and SiH4 and then H2, in which the film or its face changes"], "conditions": "MoO2Br2 at 10 Pa for 2 s, then SiH4 at 100 Pa for 10 s, then H2 at 100 Pa for 10 s, each followed by 5 s in vacuum.", "method": {"slab": "The slab was cut from the crystal at rev-vdW-DF2's lattice (a = 9.661, c = 4.905 Å), and is 6.8 Å thick, with its lowest 39% of atoms held and Si outermost. In rev-vdW-DF2 it had the lowest surface energy of 18 endings of 3 low-index faces that aren't polar, each in its smallest cell, at chemical potentials midway between those of the film's equilibria with its two neighbouring solids.", "dft": "Plane-wave PAW DFT in our DFT code. Each adsorbed fragment and each step was calculated alone on a slab about 11 to 14 Å wide. Learned potentials proposed poses and paths, and rev-vdW-DF2 gave the structures and the adsorbates' harmonic vibrations. r²SCAN+rVV10, optB88-vdW and RPBE are single points on those. optB88-vdW is close kin to rev-vdW-DF2, so their agreement shows little. RPBE has no dispersion, and can leave a molecule unbound on those structures, which acts as a false barrier to its landing, so its kinetics means little for bulky precursors.", "network": "The steps were listed by rule: the loss of each ligand, the scissions of small fragments, chosen transfers of H and of ligands, and the ways to volatile products. A step outside that list may be faster. A metal complex or silane that any of our cycles doses is taken only in the pose in which it lands, even where a step makes it on the face. Some have a form that is lower by 0.2 to about 2 eV, so such a step can be far too slow.", "rates": "Harmonic transition-state theory, on the adsorbates' own modes less a saddle's lowest, with those under 50 cm⁻¹ raised to that, and ideal gases with their full entropy. There's no tunnelling, and equivalent paths count once. Diffusion and a molecule's landing in its adsorbed state are assumed to have no barrier. An atom joins or leaves a solid, with no barrier, as a bare adatom. On a flat face a lone one usually lies well above the solid, so the last ligand may leave more easily at a real step or island. A metal atom can also do so with one of the face's O, as at a kink, and in a further run with one halogen. Either can give etching, which may or may not be real. Where DFT's layers of a compound film's own elements, or of Al or Zn, gather into islands, atoms also pass straight between those and the solids, which can speed etching as well as growth, though a step's values are a lone adatom's. Other atoms first have to leave theirs.", "simulation": "Our own mean-field rate equations, with 15 sites a nm² and nothing fitted to measurements, ran from the clean face for up to 100 cycles. Residues can go on building up for thousands, so even a growth that isn't marked as still changing may later fall, or stop. By-products never return, one with a metal, Si or B but no C or H leaves no faster than its vapour pressure in that functional allows (where it isn't also a reactant, and the calculated solids and 100 Pa of O2 can make it up; RPBE's is often many powers of ten above the others', and can give false etching), and the face keeps its structure. In a cycle, residues stay on top and block the face, and a solid that their chemical potentials favour is only noted. The precursor was also run by itself, on the steps that all its cycles on this face share, and once more with its metal's carbides, nitrides, oxides and phosphides free to grow and one atomic layer of the film within reach. Any carbon of its own can also become graphite, with no barrier, in a third such run, and in no other. In those three its own O, and its N except on a nitride, are crowded as its other fragments are. No other solid has a surface of its own, so the model can miss the growth of an oxide that ends a real window. The cycles ended sooner only where they repeated exactly, or were very slow to integrate. Any others are marked as still changing if their deposit varied by over 5% plus 0.005 atoms a nm² in the last 30, unless they swing. A swing's mean can depend on the time steps. The metal and each calculated compound of the film's two elements can grow, with no barrier to nucleation or to mixing, though a bare metal atom reaches a compound only through its pure solid, and one atomic layer of the earlier film can react in each cycle, or in the whole of a reactant's run by itself. Many windows rest on that depth. Si or B that nothing takes up stays adsorbed, so its dose limits itself by assumption. Bare foreign adatoms that are under 1e-20 a site name no solid, unless the face also holds islands of them, or bare carbon chains.", "crowding": "A fragment's binding weakens as in DFT's layers of it, or of one with the same two or more atoms other than H, and steeply beyond the densest, which a small cell can make too sharp for a large ligand. Any other, and NH3, is raised by the layer's spreading pressure times its van der Waals footprint, and if it's volatile by at most its binding. Any attraction in DFT's layers is left out, unless single atoms gather into islands. A gas with a calculated vapour pressure counts as volatile above 1e-4 Pa, a sharp switch that can itself start or stop the growth. Only this cycle's own layers lend their curves, so another cycle on this face may crowd the same fragment differently. A molecule that may lie on top of the layer takes almost no room, so one that evaporates slowly can pile up past a layer. A metal complex's saddle is raised as its reactants are, and any other by the mean of its two sides. There are no hydrogen bonds between unlike species, so NH3 and H2O are hindered too much. In 5678 of our rev-vdW-DF2 calculations of a fragment or a saddle in a layer of another, made after this rule was chosen, the mean rise was 0.52 eV, and 0.80 eV by this rule, whose mean error was 0.50 eV (77% of the rises' mean size). 40% of those layers were of O, CO, Cl or F, and 75% on pure metals. A full layer can jam, since a step's products need their whole size in it, which can give a false lack of growth. Growth can be very sensitive to those sizes: making one residue 7% smaller cut one cycle's a hundredfold, and giving fragments that differ only in H their own sizes, in place of one, moved some onsets by over 200 K, in several functionals alike. The model also assumes that H crowds only H, that bare metal atoms crowd only each other, that a co-reactant's own O, N, halogen, Si, B, Al or Zn species crowd only each other (but for O beside a halide or oxide precursor), and that all the rest crowd each other. In DFT's layers those groups do crowd each other. The assumption stands in for a real layer's defects and for reactions on top of it, so the groups' amounts can add up to more than a real face holds. One further run has a single group."}, "checks_against_measurements": ["This model missed our pass mark against published processes (70% of each outcome right, and temperatures within 50 K, better than guessing their median and 75% in order). So did an earlier version, whose cases guided its changes. It ran at its own doses, on flat faces, and is fitted to no case, but wasn't built blind to any. Growth counted, self-limited or not, at any temperature that the paper tried, unless one foreign solid stayed favoured. The figures are rev-vdW-DF2's. Its new cases are too few for a pass. Of 6 processes that grew the metal, it grew it in 3, but all of those are just old cases with one more dose. In 6 that grew an oxide or a nitride, it grew no metal, but nothing else either. For 7 precursors, its temperatures of decomposition were a mean 219 K from the published ones (42% of the absolute temperature; +162 K with its sign), or 120 K (23%; +40 K) if their carbon can become graphite, against 85 K for guessing their median. Many of the published ones are only upper bounds, and one is disputed. On the old cases, which are no test of the changes, it grew the metal in 19 of the 24 that did (RPBE in 4, and rev-vdW-DF2 in 2 if every adsorbate crowds every other), and wrongly in 3 of the 11 that didn't. It was off by 78 K (16%; +58 K) in 18 lowest reported temperatures of growth, against 47 K for guessing, and by 267 K (50%; +255 K) in 8 of decomposition, or 126 K (24%; +37 K) with graphite, against 86 K. Temperatures outside 50 to 650 °C count as those ends, and without graphite 9 of the 15 precursors didn't decompose below 650 °C. Most of the processes that grew the metal burn the ligands of Ru, Rh or Ir, and none confirms the model's growth from a chloride, or of a silicide or an aluminide.", "The model also missed our pass mark on published processes for Co, Cu, Ni, Pt, W and four nitrides, with no silicide or aluminide among them. They were listed beforehand, but the model was then changed after runs on closely related cycles, and a few weren't calculated. In rev-vdW-DF2 it grew the metal in 13 of 15 that did (7 if every adsorbate crowds every other, and 4 in RPBE), though two of those were only a Cu precursor's own decomposition. The count stayed at 13 until more of nitrogen's steps were added, which made it 14, but that came after these results had been seen, so the gain is no test. It grew the metal in just 2 of 12 more that had been set aside as poorer tests. It grew a conducting nitride in 2 of 10 that did, and only from 450 °C. Of 28 that gave an oxide, another nitride or nothing, it wrongly grew the conductor in 11 (4 with that crowding), and nothing in 14. With O₂ or O₃ as the only co-reactant, all 12 processes of Co, Cu, Ni and W really gave oxides, but it gave the metal in 7. It was off by a mean 122 K (23% of the absolute temperature; +89 K with its sign) in 11 lowest reported temperatures of growth, most of all on the nitrides, against 79 K for guessing their median. In 11 temperatures of decomposition, many only bounds and none on Cu or Ni, it was off by 264 K (51%; +264 K), or 135 K (26%; +84 K) with graphite, against 66 K. Those figures count as 650 °C the 2 that didn't grow below that, and the 7 that didn't decompose (1 with graphite).", "Against the tabulated enthalpies of 26 whole reactions of 12 precursors (halides, carbonyls and RuO₄), for each molecule of precursor, the mean absolute error was 1.57 eV (47% of the mean size) in rev-vdW-DF2, 1.59 (47%) in r²SCAN+rVV10, 1.94 (57%) in optB88-vdW and 1.76 (52%) in RPBE. Every one was too far uphill in every method, so the methods' spread doesn't show this error. VASP repeated three of them in all but RPBE, and was a further 0.05 to 0.36 eV uphill (2% to 13% of the error). In rev-vdW-DF2, 93 differences between them of over 0.3 eV (5.1 on average) were 15% off, and 95% had the right sign. So rev-vdW-DF2 missed our pass mark (0.5 eV and 15%). For 3 that burn two precursors' ligands, the mean absolute error was 5.53 eV (8.9% of the mean size) in rev-vdW-DF2, 4.46 (7.1%) in r²SCAN+rVV10, 5.67 (9.1%) in optB88-vdW and 4.88 (7.8%) in RPBE. So rev-vdW-DF2 missed our pass mark (the same).", "Against 15 barriers of small molecules on Ru, Rh, Ir and NiAl, derived from measurements (three are those of functionals that match molecular beams, one of them RPBE), the mean absolute error was 0.41 eV (46% of the mean size) in rev-vdW-DF2, 0.50 (55%) in r²SCAN+rVV10, 0.35 (39%) in optB88-vdW and 0.16 (18%) in RPBE. On average rev-vdW-DF2 put the 7 from the gas 0.56 eV (77%) too low, the 5 splittings on the surface 0.29 eV (31%) too low and the 3 recombinations 0.28 eV (22%) too high. In rev-vdW-DF2, 29 differences between them of over 0.2 eV (0.87 on average) were 58% off, and 86% had the right sign. So rev-vdW-DF2 missed our pass mark (0.2 eV and 25%, with differences under 50% off and 85% right in sign). RPBE met it. Trends between faces are barely tested. No measured case had a halogen, a precursor or a large ligand, or was on Mo or a silicide.", "Against 9 binding energies of H, O and small molecules on Ru, Rh and Ir, derived from measurements, the mean absolute error was 0.33 eV (29% of the mean size) in rev-vdW-DF2, 0.49 (43%) in r²SCAN+rVV10, 0.33 (29%) in optB88-vdW and 0.29 (25%) in RPBE. In rev-vdW-DF2, all of them were too strong. RPBE's error is mostly that of NH₃ and two alkanes, which it binds too weakly or not at all. In rev-vdW-DF2, 7 differences between them of over 0.2 eV (0.61 on average) were 25% off, and 100% had the right sign. So rev-vdW-DF2 missed our pass mark (0.2 eV and 25%, with differences under 50% off and 85% right in sign). Trends between faces are barely tested. No measured case had a halogen, a precursor or a large ligand, or was on Mo or a compound."], "this_network": {"fragments": 45, "steps": {"with a saddle": 60, "with no saddle on their lowest proposed path": 6, "with an estimated top": 6, "dropped, since a fragment of theirs falls apart by itself": 1}, "layers": 8}, "how_steps_are_given": "Each functional's list is the reaction energy and the barrier (electronic, in eV), and log10 of the rate constant per second at 200, 300 and 400 °C. All are for the bare face, and count from reactants that lie apart, so crowding changes them. A rate is the constant times each reactant's coverage, and a landing's is for one site at its dose's pressure. The bonds and the prefactor are rev-vdW-DF2's, and the prefactor goes with the electronic barrier at 300 °C. The lists of fastest steps rank only scissions, chosen transfers and desorption, and not additions or most other reverse steps, which may be faster.", "cycle": {"simulation": "rev-vdW-DF2's at 575 °C", "outcome": "self-limited growth, off the film's composition, with solid SiO2 favoured", "its last cycle's balance for each Mo atom, to two figures, without traces but with side reactions, which an endless supply of gas can make huge": "1.2 MoO2Br2(g) + 4.9 SiH4(g) → MoSi2(s) + 0.079 MoOBr3(g) + 0.16 MoOBr2(g) + 0.96 SiBr2(g) + 1.9 SiO(g) + 9.5 H2(g) + 0.31 H2O(g)", "route": "One closed route along that cycle's net flows, for one unit of MoSi2. Others run beside it, so its net reaction needn't be the balance. On balance this route takes up no H2.", "net": {"reaction": "MoO2Br2(g) + 5 SiH4(g) → MoSi2(s) + SiBr2(g) + 2 SiO(g) + 10 H2(g)", "electronic energy, and free energy at 200, 300 and 400 °C with each gas at 1 bar, in eV": {"rev-vdW-DF2": [1.21, -3.04, -3.84, -4.67], "r²SCAN+rVV10": [2.19, -2.07, -2.87, -3.7], "optB88-vdW": [1.78, -2.47, -3.28, -4.1], "RPBE": [2.06, -2.2, -3.0, -3.82]}, "agreement": "The functionals agree on the sign at 300 °C, where they differ by up to 0.97 eV, or 30% of its mean size.", "by_other_methods": {"about": "Enthalpy at 298 K, partly from measurement. The gases and the solid's free atoms are in each method, in Gaussians, with rev-vdW-DF2's vibrations. The atoms condense by their elements' measured enthalpies of sublimation (CRC Handbook, 2000), and a compound forms from its elements in rev-vdW-DF2. It has no spin–orbit coupling, whose lowering of a heavy atom would put deposition further downhill. No rate or simulation uses it. Against the tabulated enthalpies of 12 reductions of gaseous halides and oxides by H₂, the mean absolute error was 0.46 eV (20% of the mean size) in ωB97M-V, 0.55 (23%) in ωB97M(2) and 0.35 (15%) in CCSD(T). So ωB97M-V missed our pass mark (0.5 eV and 15%). On the 26 reactions by which the slabs' methods were checked, the mean absolute error was 0.72 eV (21% of the mean size) in ωB97M-V, 0.85 (25%) in ωB97M(2) and 0.32 (9.4%) in CCSD(T). On the 3 that burn ligands, the mean absolute error was 1.68 eV (2.7% of the mean size) in ωB97M-V, 1.68 (2.7%) in ωB97M(2) and 0.32 (2.1%) in CCSD(T) (on the 1 that gave a value). No scored case had Rh or Ir.", "enthalpy_at_25_°C_eV": {"CCSD(T)": -0.01, "ωB97M-V": -0.38, "ωB97M(2)": 0.62}}}, "doses": [{"dose": "MoO2Br2", "sum": "MoO2Br2(g) + 3 Si* → MoSi2(s) + SiBr2(g) + 2 O*", "steps": [{"step": "MoO2Br2(g) → MoO2Br2*", "rev-vdW-DF2": [-2.96, 0.0, 3.7, 3.6, 3.6], "r²SCAN+rVV10": [-3.33, 0.0, 3.7, 3.6, 3.6], "optB88-vdW": [-2.85, 0.0, 3.7, 3.6, 3.6], "RPBE": [-0.96, 0.0, 3.7, 3.6, 3.6]}, {"step": "MoO2Br2* → MoO2Br* + Br*, with no saddle by assumption", "note": "Many starts of MoO2Br2* fell apart as they relaxed on the learned potential PET-MAD, so the simulation lets it split and rejoin with no saddle, beside any path that has one. DFT didn't test that.", "reaction_energy_eV": {"rev-vdW-DF2": -0.78, "r²SCAN+rVV10": -0.75, "optB88-vdW": -0.81, "RPBE": -0.83}}, {"step": "MoO2Br* → MoO2* + Br*", "note": "Its lowest proposed path only rose, with no saddle, so the barrier is a lower bound for that path.", "rev-vdW-DF2": [0.05, 0.4, 8.8, 9.6, 10.1], "r²SCAN+rVV10": [0.11, 0.46, 8.2, 9.0, 9.6], "optB88-vdW": [0.01, 0.35, 9.3, 10.0, 10.5], "RPBE": [-0.24, 0.04, 12.6, 12.7, 12.8], "log10_prefactor": 13.0}, {"step": "MoO2* → MoO* + O*", "rev-vdW-DF2": [-0.22, 0.32, 9.1, 9.7, 10.2], "r²SCAN+rVV10": [-0.25, 0.36, 8.7, 9.4, 9.9], "optB88-vdW": [-0.22, 0.32, 9.2, 9.8, 10.2], "RPBE": [-0.27, 0.22, 10.2, 10.6, 10.9], "bonds_at_the_saddle": "Mo–O 3.18 Å", "log10_prefactor": 12.6}, {"step": "MoO* → Mo(s) + O*, as at a kink, with no saddle by assumption", "reaction_energy_eV": {"rev-vdW-DF2": -1.42, "r²SCAN+rVV10": -1.5, "optB88-vdW": -1.4, "RPBE": -0.92}}, {"step": "1/2 Mo(s) + Si* → 1/2 MoSi2(s)", "times": "2", "reaction_energy_eV": {"rev-vdW-DF2": -0.9, "r²SCAN+rVV10": -0.98, "optB88-vdW": -0.83, "RPBE": -0.88}}, {"step": "Br* + Si* → SiBr*", "rev-vdW-DF2": [0.26, 1.01, 2.1, 3.9, 5.3], "r²SCAN+rVV10": [0.26, 1.18, 0.2, 2.4, 4.0], "optB88-vdW": [0.2, 0.95, 2.7, 4.5, 5.7], "RPBE": [0.1, 1.1, 1.1, 3.1, 4.6], "bonds_at_the_saddle": "Si–Br 2.64 Å", "log10_prefactor": 12.8}, {"step": "SiBr* + Br* → SiBr2*", "rev-vdW-DF2": [0.48, 1.05, 1.7, 3.6, 5.0], "r²SCAN+rVV10": [0.52, 1.16, 0.5, 2.6, 4.1], "optB88-vdW": [0.44, 1.04, 1.8, 3.7, 5.1], "RPBE": [0.39, 1.02, 2.0, 3.9, 5.2], "bonds_at_the_saddle": "Br–Si 2.74 Å", "log10_prefactor": 12.9}, {"step": "SiBr2* → SiBr2(g)", "rev-vdW-DF2": [2.64, 2.64, -10.1, -5.4, -2.1], "r²SCAN+rVV10": [2.96, 2.96, -13.5, -8.2, -4.5], "optB88-vdW": [2.63, 2.63, -10.0, -5.3, -2.0], "RPBE": [1.8, 1.8, -1.2, 2.0, 4.2], "log10_prefactor": 17.8}]}, {"dose": "SiH4", "sum": "5 SiH4(g) → 10 H2(g) + 5 Si*", "steps": [{"step": "SiH4(g) → SiH4*", "times": "5", "rev-vdW-DF2": [-1.12, 0.0, 5.2, 5.1, 5.1], "r²SCAN+rVV10": [-1.26, 0.0, 5.2, 5.1, 5.1], "optB88-vdW": [-1.0, 0.0, 5.2, 5.1, 5.1], "RPBE": [-0.52, 0.0, 5.2, 5.1, 5.1]}, {"step": "SiH4* → SiH3* + H*, with no saddle by assumption", "times": "5", "note": "Many starts of SiH4* fell apart as they relaxed on the learned potential PET-MAD, so the simulation lets it split and rejoin with no saddle, beside any path that has one. DFT didn't test that.", "reaction_energy_eV": {"rev-vdW-DF2": -0.72, "r²SCAN+rVV10": -0.73, "optB88-vdW": -0.76, "RPBE": -0.71}}, {"step": "SiH3* → SiH2* + H*", "times": "5", "rev-vdW-DF2": [0.0, 0.61, 6.9, 7.9, 8.7], "r²SCAN+rVV10": [0.0, 0.59, 7.1, 8.1, 8.8], "optB88-vdW": [0.0, 0.64, 6.5, 7.6, 8.4], "RPBE": [0.01, 0.56, 7.4, 8.3, 9.0], "bonds_at_the_saddle": "Si–H 1.83 Å", "log10_prefactor": 13.3}, {"step": "SiH2* → SiH* + H*", "times": "5", "rev-vdW-DF2": [-0.3, 0.32, 9.5, 10.0, 10.4], "r²SCAN+rVV10": [-0.38, 0.19, 10.9, 11.2, 11.4], "optB88-vdW": [-0.24, 0.39, 8.8, 9.4, 9.9], "RPBE": [-0.25, 0.24, 10.3, 10.7, 10.9], "bonds_at_the_saddle": "Si–H 1.88 Å", "log10_prefactor": 12.8}, {"step": "SiH* → Si* + H*", "times": "5", "rev-vdW-DF2": [0.0, 0.35, 9.8, 10.4, 10.8], "r²SCAN+rVV10": [0.0, 0.4, 9.2, 9.9, 10.4], "optB88-vdW": [0.08, 0.36, 9.7, 10.3, 10.7], "RPBE": [-0.04, 0.26, 10.7, 11.2, 11.5], "bonds_at_the_saddle": "Si–H 2.01 Å", "log10_prefactor": 13.5}, {"step": "2 H* → H2*", "times": "10", "note": "Its top is the highest of several saddles.", "rev-vdW-DF2": [1.01, 1.18, 2.1, 4.3, 6.0], "r²SCAN+rVV10": [1.17, 1.29, 0.9, 3.4, 5.2], "optB88-vdW": [0.96, 1.14, 2.5, 4.7, 6.3], "RPBE": [0.86, 1.11, 2.8, 5.0, 6.5], "bonds_at_the_saddle": "H–H 0.76 Å", "log10_prefactor": 14.8}, {"step": "H2* → H2(g)", "times": "10", "rev-vdW-DF2": [0.06, 0.06, 11.4, 11.4, 11.3], "r²SCAN+rVV10": [0.05, 0.05, 11.5, 11.4, 11.4], "optB88-vdW": [0.07, 0.07, 11.3, 11.2, 11.2], "RPBE": [-0.01, 0.0, 12.2, 12.0, 11.8], "log10_prefactor": 11.9}]}, {"dose": "H2", "sum": "2 Si* + 2 O* → 2 SiO(g)", "steps": [{"step": "Si* + O* → SiO*", "times": "2", "rev-vdW-DF2": [0.19, 0.59, 6.7, 7.8, 8.6], "r²SCAN+rVV10": [0.29, 0.74, 5.2, 6.5, 7.5], "optB88-vdW": [0.12, 0.58, 6.9, 8.0, 8.7], "RPBE": [0.26, 0.59, 6.8, 7.8, 8.6], "bonds_at_the_saddle": "O–Si 2.30 Å", "log10_prefactor": 13.0}, {"step": "SiO* → SiO(g)", "times": "2", "rev-vdW-DF2": [2.32, 2.32, -7.3, -3.2, -0.3], "r²SCAN+rVV10": [2.62, 2.62, -10.6, -5.8, -2.6], "optB88-vdW": [2.24, 2.24, -6.5, -2.5, 0.3], "RPBE": [1.66, 1.66, -0.3, 2.6, 4.7], "log10_prefactor": 17.2}]}]}, "competing_reactions": {"fastest_steps_of_each_reactant_and_ligand": {"MoO2Br2*": [{"step": "MoO2Br2* → MoO2Br* + Br*, with no saddle by assumption", "values": "as above"}, {"step": "MoO2Br2* → MoOBr2* + O*", "rev-vdW-DF2": [-1.03, 0.4, 9.0, 9.7, 10.2], "r²SCAN+rVV10": [-1.1, 0.45, 8.5, 9.3, 9.9], "optB88-vdW": [-1.04, 0.39, 9.1, 9.8, 10.3], "RPBE": [-1.03, 0.4, 9.0, 9.7, 10.3], "bonds_at_the_saddle": "Mo–O 2.38 Å", "log10_prefactor": 13.2}, {"step": "MoO2Br2* → MoO2Br* + Br*", "rev-vdW-DF2": [-0.78, 0.52, 8.1, 9.0, 9.7], "r²SCAN+rVV10": [-0.75, 0.62, 7.1, 8.2, 9.0], "optB88-vdW": [-0.81, 0.42, 9.2, 10.0, 10.5], "RPBE": [-0.83, 0.14, 12.1, 12.4, 12.5], "bonds_at_the_saddle": "Mo–Br 3.34 Å", "log10_prefactor": 13.6}, {"step": "MoO2Br2* → MoO2Br2(g)", "rev-vdW-DF2": [2.96, 2.96, -11.6, -6.2, -2.5], "r²SCAN+rVV10": [3.33, 3.33, -15.6, -9.6, -5.4], "optB88-vdW": [2.85, 2.85, -10.4, -5.3, -1.7], "RPBE": [0.96, 0.96, 9.7, 11.3, 12.4], "log10_prefactor": 19.7}], "SiH4*": [{"step": "SiH4* → SiH3* + H*, with no saddle by assumption", "values": "as above"}, {"step": "SiH4* → SiH3* + H*", "note": "Its top isn't a converged saddle, but is held where a learned potential's was.", "rev-vdW-DF2": [-0.72, 0.2, 10.9, 11.3, 11.6], "r²SCAN+rVV10": [-0.73, 0.23, 10.6, 11.1, 11.4], "optB88-vdW": [-0.76, 0.16, 11.4, 11.7, 11.9], "RPBE": [-0.71, 0.22, 10.7, 11.1, 11.4], "log10_prefactor": 13.1}, {"step": "SiH4* → SiH4(g)", "rev-vdW-DF2": [1.12, 1.12, 4.3, 6.3, 7.6], "r²SCAN+rVV10": [1.26, 1.26, 2.8, 5.1, 6.6], "optB88-vdW": [1.0, 1.0, 5.6, 7.3, 8.5], "RPBE": [0.52, 0.52, 10.7, 11.6, 12.2], "log10_prefactor": 16.1}], "H2*": [{"step": "H2* → H2(g)", "values": "as above"}, {"step": "H2* → 2 H*", "note": "Its top is the highest of several saddles.", "rev-vdW-DF2": [-1.01, 0.17, 9.3, 9.6, 9.8], "r²SCAN+rVV10": [-1.17, 0.12, 9.8, 10.1, 10.2], "optB88-vdW": [-0.96, 0.18, 9.2, 9.5, 9.8], "RPBE": [-0.86, 0.25, 8.5, 8.9, 9.2], "bonds_at_the_saddle": "H–H 0.76 Å", "log10_prefactor": 11.1}, {"step": "H2* + O* → OH* + H*", "note": "Its top is the highest of several saddles.", "rev-vdW-DF2": [-0.3, 0.9, 0.1, 1.7, 2.8], "r²SCAN+rVV10": [-0.42, 0.84, 0.8, 2.2, 3.2], "optB88-vdW": [-0.24, 0.99, -0.8, 0.9, 2.1], "RPBE": [-0.28, 1.06, -1.6, 0.3, 1.6], "bonds_at_the_saddle": "H–H 1.13 Å, H–O 1.17 Å", "log10_prefactor": 9.6}]}, "the_precursor_alone": {"about": "One dose and purge of the precursor on the clean face at 400 °C, in rev-vdW-DF2's simulation.", "gases_given_off_less_taken_up_per_nm2": {"MoO2Br2(g)": -15, "MoOBr3(g)": 9.3, "MoBr4(g)": 0.051, "SiBr2(g)": 0.049, "MoOBr2(g)": 0.0085}, "left_on_each_nm2": {"O*": 20, "SiBr2*": 0.5}, "one_of_its_routes": "1/12 Mo5Si3(s) + MoO2Br2(g) → 1/4 Mo3Si(s) + 2/3 MoOBr3(g) + 4/3 O*", "steps": [{"step": "MoO2Br2(g) → MoO2Br2*", "values": "as above"}, {"step": "MoO2Br2* → MoOBr2* + O*", "times": "2/3", "values": "as above"}, {"step": "MoO2Br2* → MoO2Br* + Br*, with no saddle by assumption", "times": "1/3", "values": "as above"}, {"step": "MoO2Br* → MoO2* + Br*", "times": "1/3", "values": "as above"}, {"step": "MoOBr2* + Br* → MoOBr3*", "times": "2/3", "rev-vdW-DF2": [0.88, 1.13, 0.8, 2.8, 4.3], "r²SCAN+rVV10": [0.96, 1.21, -0.1, 2.2, 3.8], "optB88-vdW": [0.85, 1.09, 1.2, 3.2, 4.6], "RPBE": [0.72, 0.94, 2.8, 4.5, 5.7], "bonds_at_the_saddle": "Mo–Br 3.46 Å", "log10_prefactor": 12.8}, {"step": "MoOBr3* → MoOBr3(g)", "times": "2/3", "rev-vdW-DF2": [3.66, 3.66, -18.3, -11.7, -7.1], "r²SCAN+rVV10": [3.82, 3.82, -20.0, -13.1, -8.3], "optB88-vdW": [3.55, 3.55, -17.1, -10.7, -6.2], "RPBE": [1.78, 1.78, 1.7, 4.8, 7.0], "log10_prefactor": 20.5}, {"step": "MoO2* → MoO* + O*", "times": "1/3", "values": "as above"}, {"step": "MoO* → Mo(s) + O*, as at a kink, with no saddle by assumption", "times": "1/3", "values": "as above"}, {"step": "3/4 Mo5Si3(s) → 5/4 Mo3Si(s) + Si*", "times": "1/5", "reaction_energy_eV": {"rev-vdW-DF2": 0.93, "r²SCAN+rVV10": 1.01, "optB88-vdW": 0.9, "RPBE": 0.94}}, {"step": "5/3 Mo(s) + Si* → 1/3 Mo5Si3(s)", "times": "1/5", "reaction_energy_eV": {"rev-vdW-DF2": -1.21, "r²SCAN+rVV10": -1.34, "optB88-vdW": -1.14, "RPBE": -1.21}}]}, "by_thermodynamics": {"about": "Each reactant's most favourable overall reaction by itself or with the film, whatever its rate, among the calculated solids and this network's gases, by rev-vdW-DF2's free energy at 300 °C.", "MoO2Br2": {"reaction": "11/8 Mo5Si3(s) + MoO2Br2(g) → 21/8 Mo3Si(s) + SiO2(s) + 1/2 SiBr4(g)", "electronic energy, and free energy at 200, 300 and 400 °C with each gas at 1 bar, in eV": {"rev-vdW-DF2": [-3.68, -2.92, -2.78, -2.64], "r²SCAN+rVV10": [-4.26, -3.5, -3.36, -3.22], "optB88-vdW": [-3.89, -3.13, -2.99, -2.85], "RPBE": [-2.57, -1.81, -1.67, -1.53]}, "agreement": "The functionals agree on the sign at 300 °C, where they differ by up to 1.69 eV, or 63% of its mean size."}, "SiH4": {"reaction": "1/7 Mo5Si3(s) + SiH4(g) → 5/7 MoSi2(s) + 2 H2(g)", "electronic energy, and free energy at 200, 300 and 400 °C with each gas at 1 bar, in eV": {"rev-vdW-DF2": [-0.77, -1.26, -1.35, -1.44], "r²SCAN+rVV10": [-0.77, -1.25, -1.34, -1.44], "optB88-vdW": [-0.55, -1.04, -1.13, -1.22], "RPBE": [-0.56, -1.04, -1.13, -1.23]}, "agreement": "The functionals agree on the sign at 300 °C, where they differ by up to 0.22 eV, or 18% of its mean size."}, "H2": "none"}, "decomposition_in_the_gas": {"method": "Single points in Gaussian bases in our DFT code, on PBE0-D3(BJ) structures, for the single steps that a search with the learned potential OrbMol-v2 found likeliest. Saddles have transition-state theory's rates, and bonds that break without one a ceiling, from rejoining at every collision. The rates are for 10 Pa of the vapour in 100 Pa of N2, and are forward ones alone, so less is lost where the products rejoin. Surfaces, chains and routes of several steps aren't counted, and can be far faster. Against 5 measured rates of silanes' and aluminium alkyls' eliminations at high pressure, the rates were off by a mean factor of 18.1 in ωB97M-V, 19.8 in PBE0-D3(BJ) and 86.0 in r²SCAN-D4. As free-energy barriers, in ωB97M-V, 8 differences between them of over 0.2 eV (0.68 on average) were 29% off, and 100% had the right sign. So ωB97M-V missed our pass mark (tenfold, with differences under 50% off and 85% right in sign). No transition metal's rate was checked, nor the slowing at low pressure. These rates aren't in the simulation.", "MoO2Br2": {"fastest_at_400_°C": "MoO2Br2 → MoO2Br + Br", "log10 of a ceiling on the calculated channels' forward rate per second at 200, 300 and 400 °C": {"ωB97M-V": [-20.3, -14.4, -10.3], "PBE0-D3(BJ)": [-22.4, -16.1, -11.7], "r²SCAN-D4": [-24.1, -17.5, -12.9], "ωB97M(2)": [-22.9, -16.5, -12.0], "CCSD(T)": [-22.0, -15.8, -11.5]}}, "SiH4": {"fastest_at_400_°C": "SiH4 → SiH2 + H2", "doubts": ["This molecule is one of the check's. At 837 °C and high pressure, ωB97M-V's rate for single molecules is 7.4 times too slow."], "log10 of the calculated channels' forward rate per second at 200, 300 and 400 °C": {"ωB97M-V": [-13.9, -9.4, -6.3], "PBE0-D3(BJ)": [-14.8, -10.2, -6.9], "r²SCAN-D4": [-15.2, -10.5, -7.2], "ωB97M(2)": [-14.9, -10.2, -7.0], "CCSD(T)": [-14.4, -9.8, -6.7]}}, "H2": {"fastest_at_400_°C": "H2 → 2 H", "log10 of a ceiling on the calculated channels' forward rate per second at 200, 300 and 400 °C": {"ωB97M-V": [-39.8, -31.6, -25.8], "PBE0-D3(BJ)": [-38.0, -30.1, -24.5], "r²SCAN-D4": [-39.4, -31.3, -25.6], "ωB97M(2)": [-39.8, -31.6, -25.8], "CCSD(T)": [-40.2, -31.9, -26.1]}}}}, "simulated_growth": {"about": "Simulated every 25 °C. Growth is the metal's atoms a nm² in the last cycle, and counts from 0.15. It's unlimited, as in chemical vapour deposition, if it's over 30 or if a dose of the precursor by itself still deposits over a quarter as much after 200 to 1,900 s of it, on the shared steps, which lack any traps or routes that this cycle's add. That deposit may then still be changing, by tenfold or more. What one reactant deposits otherwise is named at about that share, and etching is a net loss of the metal. Such rates assume an endless supply of gas. Self-limited growth needn't be saturated, since the cycle may clear the residues that stop a reactant by itself. A window is where growth is self-limited, the metal's share of the deposit is within 9 at.% of the film's, the precursor doesn't go on depositing with its residues, and no foreign solid is named. One is named only if it's favoured at the end of every dose (in unlimited growth, of the precursor's), among the elements and the incomplete set of compounds, nearly all binary, that were calculated. The face also has to hold over one atom a nm² of each of its foreign elements, even if only in whole ligands, so a solid may be favoured within a window too. Of several, the one that gains most for each of its atoms is named, though another may be more stable. Where the cycles swing, and no solid passes that test in all of them, one that passes it in over half of them is named. All four functionals put every checked deposition from a halide, a carbonyl or RuO4 too far uphill, by about half of its enthalpy's mean size, so a lack of growth, or etching, may be false even where they agree.", "doubt": "MoOBr2 or SiO leaves as fast as its vapour pressure in the model allows at 550 to 650 °C in rev-vdW-DF2; 375 °C in r²SCAN+rVV10; 550 to 650 °C in optB88-vdW; 425 to 550 °C in RPBE. That rate is an upper bound, and the pressure can be several powers of ten off, so any etching, onset or end of growth there is unsure. Near or below the simulated amounts of O*, DFT's layers rebuild the face or react, so their saturation is unsure, and a real face may go on reacting.", "rev-vdW-DF2": {"outcomes": {"50 to 550 °C": "no growth of Mo5Si3, with solid SiO2 favoured", "575 to 625 °C": "self-limited growth, off the film's composition, with solid SiO2 favoured", "650 °C": "self-limited growth, off the film's composition; a dose converts or removes nearly all of the main solid within reach, so the amounts may depend on that assumed depth"}, "°C": [100, 150, 200, 250, 300, 350, 400], "Mo in a cycle": [0, 0, 0, 0, 0, 0, 0], "Si in a cycle": [0, 0.0067, 0, 0, 0, 0, 0], "Mo from the precursor alone": [0, 0.0092, 0, 0, 0, 0, 0], "still_changing_in_the_last_cycle": "150 °C", "earlier_cycles_that_did_grow_where_the_last_doesn't,_if_ten_or_more": {"175 °C": 15}, "where_the_layer_swings_from_cycle_to_cycle_so_that_the_last_ones'_mean_is_given": "600 °C", "at_400_°C_where_the_cycles_give_no_growth": {"left_on_each_nm2": {"O*": 20, "Si*": 18}}}, "r²SCAN+rVV10": {"outcomes": {"50 to 650 °C": "no growth of Mo5Si3, with solid SiO2 favoured"}, "°C": [100, 150, 200, 250, 300, 350, 400], "Mo in a cycle": [0, 0, 0, 0, 0, 0, 0], "Si in a cycle": [0, 0.0077, 0, 0, 0, 0, 0], "Mo from the precursor alone": [0, 0, 0, 0, 0, 0, 0], "still_changing_in_the_last_cycle": "175 °C", "earlier_cycles_that_did_grow_where_the_last_doesn't,_if_ten_or_more": {"200 °C": 11}, "at_400_°C_where_the_cycles_give_no_growth": {"left_on_each_nm2": {"O*": 20, "Si*": 18}}}, "optB88-vdW": {"outcomes": {"50 to 550 °C": "no growth of Mo5Si3, with solid SiO2 favoured", "575 to 625 °C": "self-limited growth, off the film's composition, with solid SiO2 favoured", "650 °C": "self-limited growth, off the film's composition, with solid SiO2 favoured; a dose converts or removes nearly all of the main solid within reach, so the amounts may depend on that assumed depth"}, "°C": [100, 150, 200, 250, 300, 350, 400], "Mo in a cycle": [0, 0, 0, 0, 0, 0, 0], "Si in a cycle": [0, 0, 0, 0, 0, 0, 0], "Mo from the precursor alone": [0, 0.023, 0, 0, 0, 0, 0], "still_changing_in_the_last_cycle": "150 °C", "earlier_cycles_that_did_grow_where_the_last_doesn't,_if_ten_or_more": {"175 °C": 14}, "at_400_°C_where_the_cycles_give_no_growth": {"left_on_each_nm2": {"O*": 20, "Si*": 18}}}, "RPBE": {"outcomes": {"50 to 400 °C": "no growth of Mo5Si3, with solid SiO2 favoured", "425 to 475 °C": "self-limited growth, off the film's composition, with solid SiO2 favoured", "500 to 525 °C": "self-limited growth, off the film's composition", "550 to 650 °C": "self-limited growth, off the film's composition; a dose converts or removes nearly all of the main solid within reach, so the amounts may depend on that assumed depth"}, "°C": [100, 150, 200, 250, 300, 350, 400], "Mo in a cycle": [0.0051, 0, 0, 0, 0, 0, 0.036], "Si in a cycle": [0.01, 0, 0, 0, 0, 0, 0.073], "Mo from the precursor alone": [0, 0, 0, 0, 0, 0, -0.005], "still_changing_in_the_last_cycle": "100 to 125 °C", "at_400_°C_where_the_cycles_give_no_growth": {"left_on_each_nm2": {"Si*": 18, "O*": 9.9}, "most_limiting_step": "SiO* → SiO(g), in the dose and purge of H2. Its barrier on the bare face is 1.66 eV. Made ten times faster both ways, it raises the growth a few cycles later from 0.036 to 0.35, the most of 14 tried that pile up no residue. Over the last 20 of 200 more cycles the mean growth is 0.36 with that haste, and 0.036 without. The gas's vapour pressure may be what limits it."}}, "rev-vdW-DF2, if every adsorbate crowds every other": {"50 to 550 °C": "no growth of Mo5Si3, with solid SiO2 favoured", "575 to 625 °C": "self-limited growth, off the film's composition, with solid SiO2 favoured", "650 °C": "self-limited growth, off the film's composition"}, "rev-vdW-DF2, if a metal atom can join or leave the film with one halogen, as at a kink": {"50 to 550 °C": "no growth of Mo5Si3, with solid SiO2 favoured", "575 to 625 °C": "self-limited growth, off the film's composition, with solid SiO2 favoured", "650 °C": "self-limited growth, off the film's composition; a dose converts or removes nearly all of the main solid within reach, so the amounts may depend on that assumed depth"}}, "one_simulated_cycle": {"about": "Cycle 4 of rev-vdW-DF2's simulation at 575 °C, on each nm². Only the largest amounts are given.", "doses": [{"dose": "MoO2Br2", "gases_given_off_less_taken_up": {"MoO2Br2(g)": -0.52, "SiBr2(g)": 0.4, "SiO(g)": 0.15, "MoOBr2(g)": 0.066, "MoOBr3(g)": 0.033}, "left_after_its_purge": {"O*": 20, "Si*": 16}, "change_in_solids": {"MoSi2(s)": 0.41}}, {"dose": "SiH4", "gases_given_off_less_taken_up": {"H2(g)": 4.1, "SiH4(g)": -2.0, "SiO(g)": 0.32}, "left_after_its_purge": {"O*": 20, "Si*": 18}, "change_in_solids": {}}, {"dose": "H2", "gases_given_off_less_taken_up": {"SiO(g)": 0.32, "H2(g)": -0.15, "H2O(g)": 0.13, "SiH4(g)": 0.012}, "left_after_its_purge": {"O*": 19, "Si*": 18}, "change_in_solids": {}}]}, "simulated_window_up_to_400_°C": {"rev-vdW-DF2": "none", "r²SCAN+rVV10": "none", "optB88-vdW": "none", "RPBE": "none", "agreement": "No functional has one.", "rev-vdW-DF2, if every adsorbate crowds every other": "none", "rev-vdW-DF2, if a metal atom can join or leave the film with one halogen, as at a kink": "none"}}